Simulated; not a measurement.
{"formula": "CaZnGa", "space_group": "Pnma", "property": "plasma frequency and Fermi velocity", "method": {"name": "r²SCAN", "program": "The DFT code and BoltzTraP2 26.3.1", "known_error": "In our tests on 28 metals, its plasma frequencies missed the measured ones by 13% in the median and were mostly too high, most of all in the magnets Fe and FeSn, at 1.7 and 2.6 times the measured."}, "notes": ["BoltzTraP2 interpolated the bands from 959 irreducible k-points. The sums over the Fermi surface are at 300 K, without spin–orbit coupling. The plasma frequency is Drude's, unscreened. All electrons are taken to have one mean free path λ, which isn't calculated. Correlations that make electrons heavier are left out."], "caution": "The crystal's structure or ground state is in some doubt; see the notes after the results.", "values": {"plasma_frequency_eV": 4.02, "rms_fermi_velocity_1e5_m_per_s": 5.4, "resistivity_times_mean_free_path_1e-16_ohm_m2": 18.0, "lowest_plasma_frequency_eV": 3.46, "highest_plasma_frequency_eV": 4.71, "resistivity_times_mean_free_path_along_best_axis_1e-16_ohm_m2": 13.5, "resistivity_times_mean_free_path_along_worst_axis_1e-16_ohm_m2": 22.0}, "structure": {"cell": {"a": 7.24, "b": 4.447, "c": 7.708}, "sites": [["Ca", "4c", 0.0005, 0.25, 0.2084], ["Zn", "4c", 0.3061, 0.25, 0.9165], ["Ga", "4c", 0.1974, 0.25, 0.5869]], "relaxed_in": "r²SCAN", "starting_structure": "a calculated one from the Open Quantum Materials Database"}, "ground_state": {"method": "r²SCAN", "program": "dft", "energy_above_hull_meV_per_atom": 5, "magnetic_order": "none"}, "notes_on_the_results": {"notes": ["The plasma frequency is 4.71 eV along b, 3.78 along c and 3.46 along a, with a root mean square of 4.02. On their own k-mesh, these sums have 0.44 states per eV and atom at the Fermi level.", "The resistivity times λ is 13.5 × 10⁻¹⁶ Ω m² along b, 21.0 along a and 22.0 along c, with a harmonic mean of 18.0.", "The remaining notes are on the crystal's structure and ground state.", "The crystal lies 5 meV per atom above another structure of this formula, one from our own calculations in space group Imm2."]}, "run_times": {"this_property": ["r²SCAN single point with band energies, 7 runs (12 atoms, 200 k-points): from 12 s (bands at 69 k-points) to 31 s (bands at 959 k-points) on 16 vCPUs (AMD EPYC), summing to 2.1 min.", "BoltzTraP2, band interpolation and Boltzmann transport, 4 runs (12 atoms, 6 bands): from 3 s (69 irreducible k-points) to 11 s (959 irreducible k-points) on 4 vCPUs (AMD EPYC), summing to 27 s.", "Together these used 36 vCPU-minutes."]}}